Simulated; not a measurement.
{"series": "on hydroxylated anatase TiO₂(001), with 4.7 terminal OH per nm²: first TiL₄ binds at O–H and loses L as HL; and in this step the grafted group's L gives a hydrogen to the central atom and leaves", "what_changes": "the ligand L", "about": "These values are gathered from the members' own records, and the series may have further members that aren't given here. A pair of members is compared in the methods that have both. The methods disagree on it if two put it in opposite orders, each by more than any stated margin, and it's otherwise too close to tell if one is within that margin. Signs are counted likewise. A percentage is null where the mean size is within the margin. Agreement between methods doesn't show that they're right.", "quantities": [{"quantity": "the barrier from the lowest earlier minimum on the surface to the saddle, in eV", "methods_and_checks": ["Plane-wave PAW DFT on slabs in the DFT code, with no zero-point terms. A learned potential proposed the structures, r²SCAN+rVV10 converged them, and any other method is a single point on those. This sort of step hasn't been checked against measurements. Where 17 of our saddles' energies from the gas were set against experiments, mostly for small molecules on silicon and metals, r²SCAN+rVV10 was off by 0.38 eV on average (70% of their mean size), and too low in 16. On the same structures the error was 0.30 eV (55%) in rev-vdW-DF2, 0.28 eV (51%) in RPBE. RPBE has no dispersion term, so can put a state that dispersion binds, as it does a large adsorbed molecule, far too high. The methods' agreement is therefore also counted without it."], "members": [{"member": "NMe₂", "note": "Its own record lists a doubt. It counts from a metastable form of the surface, which other members may not. Its saddle is very loose, or another motion's.", "r²SCAN+rVV10": 2.15, "HSE06-D3(BJ)": 2.25, "rev-vdW-DF2": 2.08, "RPBE": 2.25}, {"member": "OiPr", "note": "Its own record lists a doubt. Its largest rise ends at a product far above its lowest. Its saddle is very loose, or another motion's.", "r²SCAN+rVV10": 2.18, "HSE06-D3(BJ)": 2.28, "rev-vdW-DF2": 2.18, "RPBE": 2.41, "ωB97M-V": 2.09}], "agreement": {"margin": 0.03, "all methods but RPBE": {"on_each_member's_sign": {"agree": 2, "disagree": 0}, "on_each_pair's_order": {"agree": 0, "disagree": 0, "too_close_to_tell": 1}}, "all methods": {"on_each_member's_sign": {"agree": 2, "disagree": 0}, "on_each_pair's_order": {"agree": 0, "disagree": 0, "too_close_to_tell": 1}}, "HSE06-D3(BJ) against r²SCAN+rVV10": {"on_each_member's_sign": {"agree": 2, "disagree": 0}, "on_each_pair's_order": {"agree": 0, "disagree": 0, "too_close_to_tell": 1}, "mean_difference": 0.1, "mean_absolute_difference_as_percent_of_the_mean_size": 4.6, "mean_absolute_difference_in_changes_between_members_as_percent_of_their_mean_size": 0.0}, "rev-vdW-DF2 against r²SCAN+rVV10": {"on_each_member's_sign": {"agree": 2, "disagree": 0}, "on_each_pair's_order": {"agree": 0, "disagree": 0, "too_close_to_tell": 1}, "mean_difference": -0.035, "mean_absolute_difference_as_percent_of_the_mean_size": 1.6, "mean_absolute_difference_in_changes_between_members_as_percent_of_their_mean_size": 233.3}, "RPBE against r²SCAN+rVV10": {"on_each_member's_sign": {"agree": 2, "disagree": 0}, "on_each_pair's_order": {"agree": 0, "disagree": 0, "too_close_to_tell": 1}, "mean_difference": 0.165, "mean_absolute_difference_as_percent_of_the_mean_size": 7.6, "mean_absolute_difference_in_changes_between_members_as_percent_of_their_mean_size": 433.3}}}, {"quantity": "the largest rise on the whole way from the reactants to the products, any desorption included, in eV", "methods_and_checks": ["Plane-wave PAW DFT on slabs in the DFT code, with no zero-point terms. A learned potential proposed the structures, r²SCAN+rVV10 converged them, and any other method is a single point on those. This sort of step hasn't been checked against measurements. Where 17 of our saddles' energies from the gas were set against experiments, mostly for small molecules on silicon and metals, r²SCAN+rVV10 was off by 0.38 eV on average (70% of their mean size), and too low in 16. On the same structures the error was 0.30 eV (55%) in rev-vdW-DF2, 0.28 eV (51%) in RPBE. RPBE has no dispersion term, so can put a state that dispersion binds, as it does a large adsorbed molecule, far too high. The methods' agreement is therefore also counted without it."], "members": [{"member": "NMe₂", "note": "Its own record lists a doubt. It counts from a metastable form of the surface, which other members may not.", "r²SCAN+rVV10": 2.67, "HSE06-D3(BJ)": 2.64, "rev-vdW-DF2": 2.51, "RPBE": 2.25}, {"member": "OiPr", "note": "Its own record lists a doubt. Its largest rise ends at a product far above its lowest.", "r²SCAN+rVV10": 2.68, "HSE06-D3(BJ)": 2.63, "rev-vdW-DF2": 2.53, "RPBE": 2.41, "ωB97M-V": 2.51}], "agreement": {"margin": 0.03, "all methods but RPBE": {"on_each_member's_sign": {"agree": 2, "disagree": 0}, "on_each_pair's_order": {"agree": 0, "disagree": 0, "too_close_to_tell": 1}}, "all methods": {"on_each_member's_sign": {"agree": 2, "disagree": 0}, "on_each_pair's_order": {"agree": 0, "disagree": 0, "too_close_to_tell": 1}}, "HSE06-D3(BJ) against r²SCAN+rVV10": {"on_each_member's_sign": {"agree": 2, "disagree": 0}, "on_each_pair's_order": {"agree": 0, "disagree": 0, "too_close_to_tell": 1}, "mean_difference": -0.04, "mean_absolute_difference_as_percent_of_the_mean_size": 1.5, "mean_absolute_difference_in_changes_between_members_as_percent_of_their_mean_size": null}, "rev-vdW-DF2 against r²SCAN+rVV10": {"on_each_member's_sign": {"agree": 2, "disagree": 0}, "on_each_pair's_order": {"agree": 0, "disagree": 0, "too_close_to_tell": 1}, "mean_difference": -0.155, "mean_absolute_difference_as_percent_of_the_mean_size": 5.8, "mean_absolute_difference_in_changes_between_members_as_percent_of_their_mean_size": null}, "RPBE against r²SCAN+rVV10": {"on_each_member's_sign": {"agree": 2, "disagree": 0}, "on_each_pair's_order": {"agree": 0, "disagree": 0, "too_close_to_tell": 1}, "mean_difference": -0.345, "mean_absolute_difference_as_percent_of_the_mean_size": 12.9, "mean_absolute_difference_in_changes_between_members_as_percent_of_their_mean_size": null}}}, {"quantity": "the reaction energy, in eV", "methods_and_checks": ["Plane-wave PAW DFT on slabs in the DFT code, with no zero-point terms. A learned potential proposed the structures, r²SCAN+rVV10 converged them, and any other method is a single point on those. This sort of step hasn't been checked against measurements. Where 17 of our saddles' energies from the gas were set against experiments, mostly for small molecules on silicon and metals, r²SCAN+rVV10 was off by 0.38 eV on average (70% of their mean size), and too low in 16. On the same structures the error was 0.30 eV (55%) in rev-vdW-DF2, 0.28 eV (51%) in RPBE. RPBE has no dispersion term, so can put a state that dispersion binds, as it does a large adsorbed molecule, far too high. The methods' agreement is therefore also counted without it."], "members": [{"member": "NMe₂", "note": "Its own record lists a doubt. It counts from a metastable form of the surface, which other members may not.", "r²SCAN+rVV10": 2.21, "HSE06-D3(BJ)": 2.3, "rev-vdW-DF2": 2.09, "RPBE": 1.63}, {"member": "OiPr", "note": "Its own record lists a doubt. Its largest rise ends at a product far above its lowest.", "r²SCAN+rVV10": 2.18, "HSE06-D3(BJ)": 2.17, "rev-vdW-DF2": 2.04, "RPBE": 1.3, "ωB97M-V": 2.18}], "agreement": {"margin": 0.03, "all methods but RPBE": {"on_each_member's_sign": {"agree": 2, "disagree": 0}, "on_each_pair's_order": {"agree": 0, "disagree": 0, "too_close_to_tell": 1}}, "all methods": {"on_each_member's_sign": {"agree": 2, "disagree": 0}, "on_each_pair's_order": {"agree": 0, "disagree": 0, "too_close_to_tell": 1}}, "HSE06-D3(BJ) against r²SCAN+rVV10": {"on_each_member's_sign": {"agree": 2, "disagree": 0}, "on_each_pair's_order": {"agree": 0, "disagree": 0, "too_close_to_tell": 1}, "mean_difference": 0.04, "mean_absolute_difference_as_percent_of_the_mean_size": 2.3, "mean_absolute_difference_in_changes_between_members_as_percent_of_their_mean_size": null}, "rev-vdW-DF2 against r²SCAN+rVV10": {"on_each_member's_sign": {"agree": 2, "disagree": 0}, "on_each_pair's_order": {"agree": 0, "disagree": 0, "too_close_to_tell": 1}, "mean_difference": -0.13, "mean_absolute_difference_as_percent_of_the_mean_size": 5.9, "mean_absolute_difference_in_changes_between_members_as_percent_of_their_mean_size": null}, "RPBE against r²SCAN+rVV10": {"on_each_member's_sign": {"agree": 2, "disagree": 0}, "on_each_pair's_order": {"agree": 0, "disagree": 0, "too_close_to_tell": 1}, "mean_difference": -0.73, "mean_absolute_difference_as_percent_of_the_mean_size": 33.3, "mean_absolute_difference_in_changes_between_members_as_percent_of_their_mean_size": null}}}]}